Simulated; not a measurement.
{"formula": "C3H4N4O", "space_group": "P2_1/c", "property": "band gap", "method": {"name": "HSE06, without phonons or spin–orbit coupling, but for the values that name the coupling", "program": "dft", "known_error": "In our tests on crystals of molecules or rare-gas atoms, HSE06's gap was 2 to 4.6 eV narrower than our G₀W₀'s and 3.8 narrower than one measured band gap, though 0.3 above one edge of absorption."}, "notes": ["HSE06's band edges were sought on its k-mesh, at points where the ground state's bands lie at or near their edges, and where its own levels pointed to a narrower gap. So a place that symmetry doesn't fix is usually taken from those bands, and is only rough.", "Coordinates of k are in the reciprocal axes of the conventional cell."], "values": {"band_gap_eV": 5.24, "gap_type": "indirect", "valence_top_at": "near k = (0.03, 0.08, −0.49)", "conduction_bottom_at": "zone-boundary point k = (0.5, 0, 0)", "least_direct_gap_eV": 5.34, "least_direct_gap_at": "zone-boundary point k = (0.5, 0, 0)", "band_gap_with_spin_orbit_eV": 5.24}, "structure": {"cell": {"a": 3.484, "b": 17.248, "c": 7.472, "beta": 112.02}, "sites": [["C", "4e", 0.1119, 0.0813, 0.3106], ["C", "4e", 0.1715, 0.6292, 0.348], ["C", "4e", 0.3746, 0.1623, 0.8872], ["H", "4e", 0.181, 0.0157, 0.8328], ["H", "4e", 0.135, 0.1641, 0.7451], ["H", "4e", 0.2444, 0.5328, 0.8825], ["H", "4e", 0.4641, 0.2166, 0.4561], ["O", "4e", 0.3882, 0.1118, 0.4526], ["N", "4e", 0.0502, 0.0055, 0.2869], ["N", "4e", 0.1677, 0.706, 0.3401], ["N", "4e", 0.4506, 0.5996, 0.5141], ["N", "4e", 0.46, 0.7259, 0.51]], "relaxed_in": "r²SCAN+rVV10", "starting_structure": "a measured one from the Crystallography Open Database"}, "ground_state": {"method": "r²SCAN+rVV10", "program": "dft", "energy_above_hull_meV_per_atom": 134, "band_gap_eV": 4.2, "magnetic_order": "none"}, "notes_on_the_results": {"notes": ["Spin–orbit coupling doesn't change the gap in r²SCAN on this structure, and so is taken not to change HSE06's.", "The remaining notes are on the crystal's structure and ground state.", "Its volume ends 9% smaller than in the measured structure from which it began. The calculation leaves out thermal and zero-point expansion."]}, "run_times": {"this_property": ["HSE06 single point with band energies (48 atoms, 18 k-points, bands at 9 k-points): 17 s on 16 vCPUs (AMD EPYC).", "r²SCAN single point (48 atoms, 24 k-points): 14 s on 4 vCPUs (Intel Xeon).", "r²SCAN single point (48 atoms, 120 k-points): 37 s on 16 vCPUs (Intel Xeon).", "r²SCAN single point with band energies, 3 runs (48 atoms, 24 k-points): from 8 s (bands at 20 k-points) to 26 s (bands at 60 k-points) on 16 vCPUs, summing to 44 s.", "r²SCAN+SOC single point with band energies (48 atoms, 24 k-points, with a search for the band edges over many further k-points): 23 s on 16 vCPUs (Intel Xeon).", "Together these used 33 vCPU-minutes.", "Of these, the runs added for a study of the band edges with spin–orbit coupling (methods run: r²SCAN, r²SCAN+SOC) used 29 vCPU-minutes.", "A calculation may also rest on runs that weren't added for it."]}}